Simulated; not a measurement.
{"formula": "Ba2Ag2SbAs", "space_group": "P-6m2", "property": "refractive index and optical absorption", "method": {"name": "r²SCAN with spin–orbit coupling, by independent particles, with the shift that would give HSE06's gap without the coupling, and without excitons, local fields or phonons", "program": "dft"}, "notes": ["Optical spectrum by independent particles, in the DFT code with r²SCAN and spin–orbit coupling, on the structure that r²SCAN+rVV10 relaxed, without excitons, local fields or phonons. Each transition is smeared by 0.1 eV, which limits how well an onset is placed.", "The remaining notes are on the crystal's structure and ground state.", "With spin–orbit coupling a gap in r²SCAN+rVV10 is usually too narrow, so it needn't be nearer the real one than the gap without."], "caution": "Some of these results are doubtful; see the notes after them.", "structure": {"cell": {"a": 4.734, "c": 9.046}, "sites": [["Ba", "2g", 0, 0, 0.2408], ["Ag", "1c", "1/3", "2/3", 0], ["Ag", "1f", "2/3", "1/3", 0.5], ["Sb", "1d", "1/3", "2/3", 0.5], ["As", "1e", "2/3", "1/3", 0]], "relaxed_in": "r²SCAN+rVV10", "starting_structure": "a calculated one from the Open Quantum Materials Database"}, "values": {"refractive_index_at_589_nm": null, "onset_of_direct_absorption_at_1_per_μm_eV": null}, "ground_state": {"method": "r²SCAN+rVV10", "program": "dft", "energy_above_hull_meV_per_atom": 14, "magnetic_order": "none"}, "notes_on_the_results": {"notes": ["Since the unshifted direct gap with the coupling is so narrow, none of the figures in these notes is given as a value.", "Every transition is moved up by 0.29 eV, which without the coupling would make the least direct gap 0.45 eV, as in HSE06. The coupling narrows r²SCAN's least direct gap by 0.12 eV, to 0.04 eV, which the shift makes 0.33 eV. The band gap is taken as 0.33 eV too, since the change in r²SCAN's would leave the one in HSE06 at 0.33 eV, above that direct gap.", "Averaged over polarisations, absorption reaches 1 per μm (10⁴ cm⁻¹) at 0.33 eV, which is at the band gap of 0.33 eV, and 10 per μm at 1.71 eV. At 589 nm (2.10 eV) it is 23 per μm.", "Some polarisation reaches 1 per μm at 0.33 eV, and at 1.76 eV all of them do, a spread of 1.43 eV. By axis, it is first reached at 0.33 eV across c and 1.76 eV along c. In between, the strongest absorption falls back to 1.5 per μm, at 0.76 eV.", "Up to 7 eV, the mean ε₂, smoothed by 0.1 eV, has a peak of 19 at 2.6 eV.", "With the ions held, the mean permittivity is 15.57 in the static limit, for a long-wave index of 3.95 and a birefringence of 1.377. At 589 nm the mean refractive index is 4.54 (4.90 across c and 3.81 along c), with a birefringence of 1.091. That photon's energy lies above the direct gap, so the index there is the real part of a complex one, and can change fast with the wavelength. The mean index doesn't rise from 656 nm to 486, where it is 4.22 and 4.01, so it has no Abbe number.", "Sunlight (AM1.5G) offers 68.5 mA/cm² above the band gap of 0.33 eV, of which a film 500 nm thick on a mirror, with no reflection at its front, absorbs 60.5. With only the radiative loss of a perfect absorber with that gap, the film's efficiency would be 5.4%.", "Without the coupling, by the same functional and shift, absorption would reach 1 per μm at 0.45 eV, which is at its band gap of 0.45 eV; the spread between polarisations would be 1.34 eV; at 589 nm the absorption would be 19 per μm and the index 4.62; the film's efficiency would be 10.3%.", "The shift exceeds the unshifted direct gap with the coupling, so the strength of the absorption near the edge is uncertain. The coupling could be strong enough here to have inverted the bands, which this crystal's symmetry wouldn't show. If it has, this isn't an ordinary insulator's spectrum. With the coupling the unshifted direct gap is under 0.15 eV. In this sum one k-point at so narrow a gap stands for its whole cell of the mesh, or is missed, so the absorption near the edge and the permittivity can be out several times over.", "The remaining notes are on the crystal's structure and ground state.", "In r²SCAN+rVV10, a gap as narrow as this crystal's is often half the real one, or less."], "on_the_method": {"known_error": "Our tests don't cover a spectrum that fails its checks."}}, "run_times": {"this_property": ["r²SCAN single point, 2 runs (6 atoms): 7 s (75 k-points) and 12 s (256 k-points) on 4 vCPUs (AMD EPYC).", "r²SCAN single point with band energies, 2 runs (6 atoms, 196 k-points): 10 s (bands at 3 k-points) and 25 s (bands at 84 k-points) on 4 vCPUs (AMD EPYC).", "HSE06 single point with band energies, 2 runs (6 atoms, 108 k-points): 18 s (bands at 3 k-points) and 30 s (bands at 2 k-points) on 16 vCPUs (AMD EPYC).", "r²SCAN+SOC single point with band energies (6 atoms, 108 k-points, with a search for the band edges over many further k-points): 5 s on 16 vCPUs (AMD EPYC).", "r²SCAN+SOC ground state and band symmetries (6 atoms, 144 k-points): 28 s on 16 vCPUs (AMD EPYC).", "r²SCAN+SOC single point with independent-particle optics (6 atoms, 320 k-points, 20,480-point k-mesh for the optics, 172 bands): 11 min on 16 vCPUs (AMD EPYC).", "r²SCAN single point with independent-particle optics (6 atoms, 320 k-points, 20,480-point k-mesh for the optics, 86 bands): 83 s on 16 vCPUs (AMD EPYC).", "r²SCAN single point with independent-particle optics (6 atoms, 256 k-points, 86 bands, k·p interpolation between the k-points): 46 s on 4 vCPUs (AMD EPYC).", "Together these used 3.8 vCPU-hours."]}}